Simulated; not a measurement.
{"material": "amorphous SiO₂/largely crystalline HfO₂ with an oxide layer of 50% Ca and 50% Y", "family": "dipole layers between amorphous silica and largely crystalline hafnia", "design": {"dopant": "Ca", "codopant": "Y", "share": 50}, "added_cations_1e14_per_cm2": {"Ca": 3.63, "Y": 3.63}, "method": "Learned potentials made this structure. NEP89 quenched the two films, and PET-MAD relaxed them, and then, with every mass set to 25 u, melted the middle of the stack at 5000 K, held it at 3200 K for 4.5 ps, cooled it to 1400 K in 9 ps and then to 100 K, and relaxed it. r²SCAN at 500 eV (PAW, Γ point, dipole correction) then relaxed it for up to 12 steps, towards 0.12 eV/Å. Atoms tagged 0 stayed where the potentials put them, and those tagged 2 moved as one body. The undoped stacks' and crystalline oxides' values were calculated beforehand in the DFT code, with the same PAW files. A threshold shift is the vacuum step of a blank, which is the same stack with a layer of HfO₂, less this stack's.", "check_against_measurements": "This method missed its check: for six elements, differences between mean shifts were 0.32 V off, where 0.25 was allowed and predicting no change gives 0.44. That supports a large change's direction, and not its size. The other quantities are unchecked. No measured shift was compared for Ca. Measured with Y alone, in other stacks: −0.14 V for 0.1 nm of its oxide, and −0.22 V for 0.7 nm (Zheng et al., IEEE Transactions on Electron Devices, 2022).", "limits": "There is no silicon channel, gate metal or fixed charge, and the layer was put at the interface by hand. The potentials have no explicit long-range electrostatics. PET-MAD's energies favour large dipoles more than r²SCAN's do, so it probably exaggerates differences between layers. The slab's free faces can set its gap. The melt's height is fixed by an assumed volume for each oxide, which the added thickness mostly repeats.", "note": "This is one small glass. Its step scatters from glass to glass by 0.6 to 1.2 V, depending on the layer, so only the mean of many is a prediction. A state's shares are as the DFT code divides it among the atoms, and another division would give other shares.", "zero_of_the_shifts": "The blank only adds HfO₂ to HfO₂, which should shift nothing, yet its vacuum step lies 0.26 ± 0.05 V from that of the stack with no layer, for an unknown cause. So the zero of these shifts is unsure by about that much, and those from the blank were mostly more negative than the measured ones.", "threshold_shift_of_all_cells_V": {"mean": -0.735, "standard_error": 0.08, "cells": 128, "mean_from_the_stack_with_no_layer": -0.47}, "r2SCAN": {"vacuum_step_hafnia_less_silica_eV": -0.526, "slab_gap_eV": 4.498, "highest_filled_state_shares": {"Si": 0.0, "O": 0.95, "Hf": 0.05, "Ca": 0.0, "Y": 0.0}, "lowest_empty_state_shares": {"Si": 0.07, "O": 0.6, "Hf": 0.18, "Ca": 0.05, "Y": 0.11}, "threshold_shift_V": -1.448, "largest_force_left_eV_per_angstrom": 0.087, "dopants": {"Ca": {"effective_coordination_number": 5.21, "oxygen_bond_angstrom": 2.353, "share_of_its_oxygens_on_Si": 0.45, "share_of_its_oxygens_on_Hf": 0.59}, "Y": {"effective_coordination_number": 5.11, "oxygen_bond_angstrom": 2.247, "share_of_its_oxygens_on_Si": 0.53, "share_of_its_oxygens_on_Hf": 0.53}}, "Si_O_Si_bridges": 43, "oxygens_on_one_Si": 10, "O_O_bonds": 0}, "structure_from_the_learned_potentials": {"cell_angstrom": [10.5, 10.5, 29.0], "elements": "Si Si O O O Si O Si Si O O Si O O Si O O O O O O Si O O Si Si Si Si O O O Si O O O O Si O Si O O O O O Si O O O Si O O Si O Si O O Si O O O Si O Si O O O O O Si O Si O O O O Hf O Hf O Hf O O Hf O Hf Hf O O Hf O O O Hf O Hf O Hf O O O Hf O Hf O Hf Hf O Hf O O O O O O O O O O O O Hf O O O O Hf Hf O O Hf O O O Hf Hf Hf O Hf O O Hf O O O O Ca O O O Y Y O O O O Y O Ca Y O Ca Ca", "tags": "011011000100011110110110101111011001110111111100100100111010000011000100212111112222122221121212211111221112212111212121221212121222212221112211111111111111111111", "positions_angstrom": [[5.265, 9.789, 6.255], [7.578, 5.731, 9.294], [0.449, 7.519, 12.36], [4.364, 3.748, 6.66], [8.627, 5.233, 10.43], [1.292, 6.13, 12.405], [2.082, 4.79, 7.31], [4.171, 7.804, 8.268], [0.012, 1.104, 6.982], [2.653, 0.665, 10.139], [4.382, 6.175, 7.988], [0.307, 8.926, 5.99], [2.952, 1.602, 7.465], [1.151, 7.425, 16.444], [8.642, 9.42, 10.861], [8.439, 1.915, 12.626], [4.129, 3.747, 13.494], [5.263, 8.869, 7.632], [9.917, 2.889, 10.76], [8.8, 0.443, 10.435], [6.665, 4.502, 8.78], [3.65, 7.843, 11.398], [1.818, 2.944, 9.174], [0.81, 10.486, 6.094], [1.71, 8.486, 15.352], [8.231, 9.89, 6.227], [0.192, 9.035, 12.771], [6.558, 7.528, 11.488], [3.23, 9.285, 11.916], [0.866, 10.159, 11.834], [0.596, 0.721, 8.48], [7.012, 5.677, 13.745], [6.127, 2.154, 15.706], [3.448, 6.298, 5.619], [4.139, 8.991, 5.329], [7.416, 6.873, 12.68], [2.418, 0.185, 11.706], [7.354, 2.476, 10.255], [2.056, 1.378, 8.798], [2.756, 6.572, 11.791], [9.263, 8.35, 9.831], [2.39, 6.872, 19.176], [6.58, 6.744, 10.096], [6.682, 4.259, 12.947], [10.049, 4.445, 10.364], [5.643, 1.825, 12.896], [1.498, 8.148, 5.199], [10.365, 4.466, 8.787], [8.647, 1.957, 11.059], [6.758, 9.815, 5.568], [2.825, 8.132, 7.41], [6.097, 3.265, 9.672], [8.307, 6.558, 8.08], [2.994, 7.885, 5.802], [3.96, 7.988, 9.83], [2.785, 1.107, 12.942], [5.341, 3.36, 12.51], [8.932, 0.849, 6.619], [9.114, 9.289, 12.433], [9.318, 9.075, 5.301], [3.603, 5.219, 6.88], [0.397, 2.699, 6.871], [4.455, 2.186, 7.266], [5.073, 0.924, 6.429], [5.147, 3.69, 10.921], [0.63, 5.147, 11.302], [5.297, 2.321, 8.665], [10.45, 8.149, 7.409], [1.056, 3.74, 7.98], [5.089, 7.639, 12.162], [9.045, 8.014, 8.238], [8.076, 9.159, 7.66], [2.081, 5.65, 23.741], [7.766, 1.706, 17.808], [9.076, 5.65, 23.738], [8.961, 8.742, 18.37], [5.586, 4.393, 20.123], [3.825, 5.485, 19.645], [5.045, 7.602, 16.878], [7.332, 0.774, 19.693], [9.07, 2.84, 23.797], [2.075, 0.399, 23.747], [0.327, 1.691, 23.375], [0.331, 0.438, 21.792], [9.191, 3.27, 18.124], [9.083, 9.529, 22.278], [9.081, 0.401, 23.749], [0.327, 3.164, 21.989], [3.828, 6.94, 23.373], [7.5, 4.439, 18.061], [7.574, 7.331, 18.662], [5.578, 8.09, 23.8], [7.191, 5.604, 19.64], [5.574, 0.399, 23.734], [1.852, 8.622, 18.279], [7.336, 0.432, 21.791], [2.079, 4.277, 22.27], [9.144, 4.811, 20.042], [2.084, 4.486, 20.179], [2.173, 1.804, 19.707], [7.156, 0.381, 16.291], [5.596, 9.753, 20.217], [9.074, 4.275, 22.272], [7.314, 5.686, 21.791], [0.529, 5.722, 19.62], [3.881, 0.6, 19.577], [2.524, 3.069, 15.797], [5.571, 4.28, 22.274], [2.081, 2.842, 23.798], [10.434, 7.483, 18.896], [2.078, 8.092, 23.799], [0.247, 9.946, 18.162], [1.915, 9.729, 20.098], [5.602, 1.715, 19.656], [7.333, 8.41, 21.988], [0.428, 1.92, 17.818], [5.574, 5.648, 23.752], [8.843, 9.486, 16.52], [3.816, 0.43, 21.786], [0.422, 4.592, 17.971], [5.579, 9.521, 22.27], [5.571, 2.84, 23.798], [2.025, 9.789, 16.282], [3.829, 8.406, 21.98], [3.784, 1.614, 17.736], [3.823, 1.69, 23.367], [2.311, 2.958, 17.783], [3.825, 3.154, 21.973], [8.954, 9.812, 20.083], [7.328, 6.939, 23.375], [0.331, 8.41, 21.978], [0.333, 5.687, 21.786], [7.321, 3.16, 21.979], [0.418, 0.816, 19.695], [0.331, 6.944, 23.369], [2.08, 9.528, 22.272], [3.833, 5.683, 21.789], [5.567, 8.385, 18.571], [9.173, 1.946, 19.839], [5.929, 10.009, 14.917], [7.324, 1.693, 23.369], [9.083, 8.09, 23.801], [3.719, 4.457, 17.93], [9.422, 3.29, 16.111], [5.355, 6.822, 19.74], [7.11, 0.16, 13.092], [7.049, 9.067, 11.165], [2.917, 7.852, 14.515], [8.538, 0.893, 14.979], [3.999, 1.8, 14.616], [10.456, 0.468, 16.13], [3.767, 9.398, 18.403], [0.526, 9.198, 14.361], [8.31, 5.29, 14.594], [5.67, 6.048, 14.54], [7.944, 2.991, 14.551], [6.965, 9.858, 18.134], [10.345, 5.379, 15.682], [5.006, 8.065, 14.878], [1.314, 5.508, 13.875], [3.293, 5.165, 14.941], [5.658, 3.082, 17.837]]}, "structure_after_r2SCAN": {"cell_angstrom": [10.5, 10.5, 29.0], "elements": "Si Si O O O Si O Si Si O O Si O O Si O O O O O O Si O O Si Si Si Si O O O Si O O O O Si O Si O O O O O Si O O O Si O O Si O Si O O Si O O O Si O Si O O O O O Si O Si O O O O Hf O Hf O Hf O O Hf O Hf Hf O O Hf O O O Hf O Hf O Hf O O O Hf O Hf O Hf Hf O Hf O O O O O O O O O O O O Hf O O O O Hf Hf O O Hf O O O Hf Hf Hf O Hf O O Hf O O O O Ca O O O Y Y O O O O Y O Ca Y O Ca Ca", "tags": "011011000100011110110110101111011001110111111100100100111010000011000100212111112222122221121212211111221112212111212121221212121222212221112211111111111111111111", "positions_angstrom": [[5.265, 9.789, 6.255], [7.572, 5.735, 9.293], [0.516, 7.555, 12.263], [4.364, 3.748, 6.66], [8.622, 5.24, 10.427], [1.314, 6.137, 12.374], [2.082, 4.79, 7.31], [4.171, 7.804, 8.268], [0.012, 1.104, 6.982], [2.663, 0.659, 10.126], [4.382, 6.175, 7.988], [0.307, 8.926, 5.99], [2.952, 1.602, 7.465], [1.103, 7.365, 16.375], [8.64, 9.437, 10.834], [8.441, 1.931, 12.603], [4.137, 3.794, 13.506], [5.263, 8.869, 7.632], [9.918, 2.893, 10.73], [8.811, 0.456, 10.407], [6.665, 4.502, 8.78], [3.643, 7.828, 11.383], [1.821, 2.942, 9.168], [0.81, 10.486, 6.094], [1.668, 8.438, 15.301], [8.231, 9.89, 6.227], [0.197, 9.045, 12.724], [6.56, 7.562, 11.459], [3.154, 9.245, 11.895], [0.849, 10.232, 11.848], [0.596, 0.721, 8.48], [7.034, 5.731, 13.711], [6.089, 2.184, 15.677], [3.448, 6.298, 5.619], [4.139, 8.991, 5.329], [7.44, 6.922, 12.638], [2.421, 0.187, 11.694], [7.351, 2.473, 10.238], [2.056, 1.378, 8.798], [2.794, 6.523, 11.757], [9.27, 8.359, 9.82], [2.314, 6.823, 19.099], [6.572, 6.76, 10.076], [6.684, 4.324, 12.9], [10.044, 4.453, 10.359], [5.674, 1.894, 12.896], [1.498, 8.148, 5.199], [10.365, 4.466, 8.787], [8.649, 1.966, 11.04], [6.758, 9.815, 5.568], [2.825, 8.132, 7.41], [6.094, 3.27, 9.674], [8.307, 6.558, 8.08], [2.994, 7.885, 5.802], [3.959, 8.003, 9.819], [2.86, 1.093, 12.91], [5.338, 3.419, 12.508], [8.932, 0.849, 6.619], [9.117, 9.278, 12.395], [9.318, 9.075, 5.301], [3.603, 5.219, 6.88], [0.397, 2.699, 6.871], [4.455, 2.186, 7.266], [5.073, 0.924, 6.429], [5.138, 3.708, 10.909], [0.626, 5.157, 11.285], [5.297, 2.321, 8.665], [10.45, 8.149, 7.409], [1.056, 3.74, 7.98], [5.094, 7.684, 12.134], [9.045, 8.014, 8.238], [8.076, 9.159, 7.66], [2.01, 5.607, 23.662], [7.704, 1.684, 17.757], [9.006, 5.607, 23.659], [8.897, 8.703, 18.289], [5.519, 4.357, 20.031], [3.754, 5.452, 19.57], [4.945, 7.595, 16.791], [7.272, 0.73, 19.63], [8.999, 2.797, 23.718], [2.005, 0.356, 23.668], [0.257, 1.648, 23.296], [0.261, 0.395, 21.712], [9.131, 3.246, 18.081], [9.012, 9.486, 22.199], [9.011, 0.358, 23.67], [0.256, 3.121, 21.91], [3.758, 6.896, 23.294], [7.438, 4.418, 17.983], [7.501, 7.298, 18.576], [5.507, 8.046, 23.721], [7.121, 5.573, 19.559], [5.503, 0.356, 23.655], [1.789, 8.582, 18.224], [7.266, 0.389, 21.712], [2.009, 4.234, 22.191], [9.079, 4.763, 19.958], [2.022, 4.437, 20.095], [2.11, 1.752, 19.635], [7.101, 0.382, 16.244], [5.537, 9.704, 20.135], [9.003, 4.232, 22.192], [7.244, 5.643, 21.712], [0.467, 5.688, 19.55], [3.822, 0.559, 19.509], [2.45, 3.046, 15.749], [5.501, 4.236, 22.195], [2.01, 2.799, 23.719], [10.364, 7.444, 18.824], [2.008, 8.049, 23.72], [0.177, 9.906, 18.082], [1.831, 9.68, 20.028], [5.542, 1.667, 19.6], [7.262, 8.367, 21.909], [0.363, 1.885, 17.753], [5.503, 5.604, 23.673], [8.772, 9.463, 16.441], [3.746, 0.387, 21.707], [0.372, 4.552, 17.909], [5.508, 9.478, 22.191], [5.5, 2.797, 23.719], [1.982, 9.734, 16.235], [3.759, 8.363, 21.902], [3.731, 1.589, 17.67], [3.753, 1.647, 23.288], [2.244, 2.928, 17.728], [3.755, 3.111, 21.894], [8.882, 9.76, 20.007], [7.257, 6.896, 23.296], [0.261, 8.367, 21.899], [0.262, 5.644, 21.707], [7.25, 3.117, 21.9], [0.352, 0.77, 19.622], [0.261, 6.9, 23.29], [2.009, 9.485, 22.193], [3.762, 5.64, 21.71], [5.512, 8.352, 18.484], [9.115, 1.905, 19.781], [5.843, 10.074, 14.855], [7.253, 1.65, 23.29], [9.013, 8.046, 23.722], [3.651, 4.444, 17.838], [9.37, 3.27, 16.068], [5.283, 6.784, 19.638], [7.095, 0.194, 13.062], [7.044, 9.097, 11.116], [2.874, 7.82, 14.453], [8.47, 0.895, 14.93], [4.019, 1.815, 14.612], [10.401, 0.431, 16.069], [3.697, 9.357, 18.36], [0.489, 9.165, 14.321], [8.326, 5.314, 14.549], [5.696, 6.119, 14.493], [7.896, 3.01, 14.524], [6.905, 9.83, 18.054], [10.344, 5.326, 15.638], [4.957, 8.112, 14.806], [1.31, 5.52, 13.841], [3.278, 5.177, 14.986], [5.596, 3.066, 17.817]]}, "run_times": ["melt and quench of 2 cells with the learned potential PET-MAD, 64 runs (162 atoms): 2,284 to 5,014 s each on 4 vCPUs (AMD EPYC, Intel Xeon).", "r²SCAN relaxation, 128 runs (162 atoms): 101 to 951 s each on 16 vCPUs (AMD EPYC, Intel Xeon).", "HSE06 single point, 4 runs (162 atoms): 421 to 576 s each on 16 vCPUs (AMD EPYC)."]}